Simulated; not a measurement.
{"formula": "Co8Ge", "space_group": "I4/mmm", "property": "electric field gradients and quadrupole couplings", "method": {"name": "r²SCAN", "program": "dft", "known_error": "In our tests on 74 crystals, none a known magnet or with a U, 83 quadrupole couplings lay typically 10% from the measured ones, but small ones can be far off, and in four salts with nearly degenerate d orbitals Fe's Mössbauer splittings were mostly 1.6 to 3 times too large."}, "notes": ["The gradients are for atoms at rest. Vzz is the tensor's principal value of largest size. A coupling is the size of eQVzz/h, for the isotope's tabulated quadrupole moment Q (Stone, IAEA, INDC(NDS)-0833, 2021). A site's number counts its element's sites in the structure's order.", "The gradients are those of the magnetic state, whose order, uneven filling of the orbitals or slight distortion can give a site a gradient or an asymmetry that the structure's symmetry forbids. Where it makes a site's atoms differ, the largest is given. An NQR line leaves out the hyperfine field of that order, which would split it.", "The remaining notes are on the crystal's structure and ground state.", "r²SCAN puts the magnetic metals Cr, Fe and Co too low in energy beside many of their compounds, so one that has been made can seem unstable, most of all where that element is among its competing phases.", "r²SCAN can give a metal moments that are too large, or that the real one lacks, and can choose the wrong order."], "caution": "Some of these results are doubtful; see the notes after them.", "values": {"sites": {"Co1": {"Vzz_1e21_V_per_m2": 0.78, "asymmetry": 0.73, "Vzz_axis": "at right angles to c", "isotope": "59Co", "quadrupole_coupling_size_MHz": 7.9, "highest_NQR_line_MHz": 1.6}, "Co2": {"Vzz_1e21_V_per_m2": 1.71, "asymmetry": 0.89, "Vzz_axis": "at right angles to c (along its bonds to Co and Ge)", "isotope": "59Co", "quadrupole_coupling_size_MHz": 17.3, "highest_NQR_line_MHz": 3.4}, "Ge": {"Vzz_1e21_V_per_m2": -0.31, "asymmetry": 0.0, "isotope": "73Ge", "quadrupole_coupling_size_MHz": 1.49, "highest_NQR_line_MHz": 0.248}}}, "structure": {"cell": {"a": 7.517, "c": 3.553}, "sites": [["Co", "8h", 0.3284, 0.3284, 0], ["Co", "8i", 0.3391, 0, 0], ["Ge", "2a", 0, 0, 0]], "relaxed_in": "r²SCAN", "starting_structure": "a calculated one from the Alexandria database"}, "ground_state": {"method": "r²SCAN", "program": "dft", "energy_above_hull_meV_per_atom": 48, "magnetic_order": "ferromagnetic"}, "notes_on_the_results": {"notes": ["By Löwdin's projections, Co1's d orbitals hold 7.77 electrons, and dxy + dx²−y² − (dxz + dyz)/2 − dz² is 0.00, with z along the axis of Vzz; Co2's d orbitals hold 7.77 electrons, and dxy + dx²−y² − (dxz + dyz)/2 − dz² is +0.02, with z along the axis of Vzz. These counts move charge from anions to cations, so they compare only between sites with like neighbours, and to about 0.03 electron. A positive imbalance makes Vzz more positive, but uneven p orbitals, which aren't counted, often outweigh it.", "At Ge, a coarser mesh of k-points may change the gradient by up to a quarter, or by 0.04 × 10²¹ V/m² where it is small.", "Where the asymmetry is near 1, Vzz's sign and axis say little."]}, "run_times": {"this_property": ["r²SCAN single point with electric field gradients, 2 runs (9 atoms, spin-polarised): 51 s (2,187 k-points) and 94 s (3,993 k-points) on 16 vCPUs (AMD EPYC).", "r²SCAN single point (9 atoms, 1,029 k-points, spin-polarised): 2.1 min on 4 vCPUs (AMD EPYC).", "Together these used 47 vCPU-minutes."]}}